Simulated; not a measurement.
{"formula": "CrSO4·3H2O", "space_group": "Cc", "property": "magnetic ordering temperature, exchange couplings and magnons", "method": {"name": "r²SCAN+U (U = 1 eV on Cr) fit to collinear orders' energies, with a classical Monte Carlo", "program": "The DFT code and UppASD 6.0.2", "known_error": "On oxides and fluorides with a U it was mostly too low, and came within a quarter of the measured ordering temperature for 7 of 9 in our first test but only 1 of 11 in a second, where it gave 0.1 to 2 times the measured one, and it was far too high for a ferromagnetic iodide."}, "notes": ["The couplings are from the energies of collinear orders, with the relaxed crystal held. 15 runs were made, in cells of up to 60 atoms. The k-meshes have 16 to 45 points.", "The magnons are from linear spin-wave theory without anisotropy.", "The Curie–Weiss temperature is much rougher than an ordering temperature, and can have the wrong sign where couplings compete.", "A coupling's neighbours are the number of such pairs that an atom of its first site has, on average.", "With the same couplings, quantum spins S would have mean-field and Curie–Weiss temperatures (S + 1)/S times as large as these classical ones.", "With a U the couplings and magnons may still be too strong. Classical spins order too low, which can hide that in the temperature.", "The remaining notes are on the crystal's structure and ground state.", "In our tests on oxides, the gap in r²SCAN with a U missed measured ones by 0.5 eV on average, and was about as often too wide as too narrow.", "r²SCAN+U can choose the wrong magnetic order, or give one to a crystal that really has none."], "structure": {"cell": {"a": 5.629, "b": 13.271, "c": 7.485, "beta": 95.21}, "sites": [["Cr", "4a", 0, 0.134, 0], ["H", "4a", 0.0863, 0.1051, 0.3567], ["H", "4a", 0.0501, 0.3349, 0.5352], ["H", "4a", 0.1855, 0.3092, 0.7253], ["H", "4a", 0.2341, 0.1977, 0.2926], ["H", "4a", 0.3654, 0.0812, 0.7924], ["H", "4a", 0.3894, 0.0252, 0.9793], ["S", "4a", 0.2387, 0.3832, 0.0808], ["O", "4a", 0.021, 0.4406, 0.1118], ["O", "4a", 0.1685, 0.1321, 0.2562], ["O", "4a", 0.1829, 0.3005, 0.9518], ["O", "4a", 0.1996, 0.3091, 0.595], ["O", "4a", 0.3207, 0.0859, 0.9165], ["O", "4a", 0.3313, 0.3351, 0.2544], ["O", "4a", 0.4208, 0.4506, 0.0158]], "relaxed_in": "r²SCAN+U (U = 1 eV on Cr)", "starting_structure": "a measured one from the Crystallography Open Database"}, "values": {"neel_temperature_K": 4.4, "mean_field_temperature_K": 7.3, "curie_weiss_temperature_K": -6.7, "model_keeps_the_order": true, "magnon_bandwidth_meV": 1.0, "fastest_magnon_speed_km_per_s": 0.8, "slowest_magnon_speed_km_per_s": 0.24, "mean_spins_with_what_they_induce_μB": {"Cr": 4.0}, "chief_couplings": [{"pair": "Cr–Cr", "distance_Å": 5.16, "neighbours": 2, "spins": "opposed", "J_meV": -0.21}, {"pair": "Cr–Cr", "distance_Å": 5.43, "neighbours": 2, "spins": "parallel", "J_meV": -0.03}, {"pair": "Cr–Cr", "distance_Å": 5.63, "neighbours": 2, "spins": "parallel", "J_meV": 0.04}, {"pair": "Cr–Cr", "distance_Å": 5.77, "neighbours": 2, "spins": "parallel", "J_meV": 0.03}, {"pair": "Cr–Cr", "distance_Å": 7.21, "neighbours": 2, "spins": "opposed", "J_meV": -0.69}]}, "ground_state": {"method": "r²SCAN+U", "program": "dft", "energy_above_hull_meV_per_atom": 62, "magnetic_order": "antiferromagnetic"}, "notes_on_the_results": {"notes": ["They are fitted to E = −Σ J e·e over pairs of unit vectors, so a positive J favours parallel spins. There are 7 couplings, out to 7.4 Å, which take in those of longer bonds. Of the couplings, 2 are too small to tell from none, and taken as none. The fit misses the energies by 0.01 meV per spin, where those energies span 1.8 meV per spin.", "All of one atom's couplings add up to: Cr +1.88 meV. In such a sum each counts as positive where it favours this order. In the model, parallel spins lie 1.8 meV per spin above this order, with the structure held.", "In the model this order is stable against every small turn, so no spiral, canting or other order lies lower."]}, "run_times": {"this_property": ["r²SCAN+U single point, 15 runs (spin-polarised): from 13 s (30 atoms, 45 k-points) to 37 s (60 atoms, 24 k-points) on 16 vCPUs, summing to 6.1 min.", "UppASD, classical Heisenberg Monte Carlo temperature scan with the model's ground state and spin waves (4 spins and 20 couplings per cell, supercells of some thousands of spins): 18 s on 16 vCPUs (AMD EPYC).", "Together these used 1.7 vCPU-hours."]}}